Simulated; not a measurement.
{"fragment": "Mo(cyclo[CCHCHCHCHCH])", "formula": "MoC6H5", "face": "Mo(111)", "about": "Part of a network of reactions for the thermal atomic layer deposition of Mo on itself. The slab was cut from the crystal at rev-vdW-DF2's lattice (a = 3.149 Å), and is 9.7 Å thick, with its lowest 50% of atoms held. In rev-vdW-DF2 its surface energy is 8% above that of the lowest face that was tried, (110). In rev-vdW-DF2's tests of this slab with Cl, CO and an adatom, a finer k-mesh than the energies' moved an energy of adsorption by up to 0.03 eV (1.5%), a wider cell (where the site was the same) by 0.010 eV (0.6%), and more held layers by 0.06 eV (3.7%), where the percentages are of those energies' mean size.", "method": "Plane-wave PAW DFT. rev-vdW-DF2 made the structures and vibrations, from starts that learned potentials proposed, and r²SCAN+rVV10, optB88-vdW and RPBE are single points on those structures. optB88-vdW is close kin to rev-vdW-DF2, so their agreement shows little, and RPBE has no dispersion, so it binds large fragments too weakly. A star marks what is adsorbed. Each fragment is alone in its cell on a clean face, where a film that grows is crowded and rough. Energies are electronic, with no zero-point energy unless they say so. The slab is Mo84, with its lowest 42 atoms held, in a cell of 1.20 nm² by 27.5 Å, with a dipole correction. Its k-mesh is 2×2 shifted for structures and 3×3 shifted for energies, which are extrapolated from a Gaussian smearing of 0.2 eV. Each energy had a search for lower electronic states. rev-vdW-DF2's also tested for a magnet, and the other methods have spin only where it found one. Free molecules and solids were relaxed in rev-vdW-DF2 too, in cells and meshes of their own, and each method has one cutoff for them and the slab. Atoms count as bonded within 1.22 times the sum of their covalent radii plus 0.1 Å, and hollows of different stacking aren't told apart. Wavenumbers are with the slab held still, so by the reduced mass the stretch of a bond to one of its atoms is too low, by up to about half where that atom is much the lighter.", "search": "The learned potential PET-MAD relaxed 112 starts, which were made by docking it at random sites. It then tried 96 changes to the lowest. Another learned potential relaxed 144 more starts. DFT relaxed 2 of the proposed structures.", "known_errors": ["Against 9 binding energies of H, O and small molecules on Ru, Rh and Ir, derived from measurements, the mean absolute error was 0.33 eV (29% of the mean size) in rev-vdW-DF2, 0.49 (43%) in r²SCAN+rVV10, 0.33 (29%) in optB88-vdW and 0.29 (25%) in RPBE. In rev-vdW-DF2, all of them were too strong. RPBE's error is mostly that of NH₃ and two alkanes, which it binds too weakly or not at all. In rev-vdW-DF2, 7 differences between them of over 0.2 eV (0.61 on average) were 25% off, and 100% had the right sign. So rev-vdW-DF2 missed our pass mark (0.2 eV and 25%, with differences under 50% off and 85% right in sign). Trends between faces are barely tested. No measured case had a halogen, a precursor or a large ligand, or was on Mo or a compound.", "In all 26 whole reactions that were checked against tabulated enthalpies (of metal halides, carbonyls and RuO₄), all four methods put the way from the gaseous precursor to the film too far uphill, by a mean 1.6 to 1.9 eV a molecule (47% to 57% of the mean size). Their spread doesn't show this error, and how it's shared among the steps is unknown.", "A random 75 early fragments were searched again, about three times as hard and from another seed. In rev-vdW-DF2 that found a state over 0.1 eV lower (3% of a mean formation energy) in 6 of them, by at most 0.8 eV. The larger ones among them had had about 50 to 65 starts on PET-MAD, where later ones have 112."], "first_starts_that_became_something_else_on_PET-MAD": {"Mo(cyclo[CCHCHCCHCH])* + H*": 1, "MoH(cyclo[CCHCHCCHCH])*": 1, "Mo(cyclo[CCCHCHCHCH])* + H*": 1, "Mo(cyclo[CCHCCHCHCH])* + H*": 1, "others": 1}, "formation_energy_eV": {"reaction": "Mo(solid) + 6 CH4(g) → Mo(cyclo[CCHCHCHCHCH])* + 9.5 H2(g)", "rev-vdW-DF2": 4.57, "r²SCAN+rVV10": 5.2, "optB88-vdW": 4.68, "RPBE": 6.62, "range": "2.05 eV, 39% of their mean size (0.63 eV without RPBE)", "signs": "agree"}, "in_rev-vdW-DF2": {"bonded": "Mo to 7 Mo; C to 2 Mo (×3); C to 1 Mo (×2)", "bonds_to_the_slab_Å": {"Mo1–Mo(s)": [2.51, 2.57, 2.73, 2.73, 3.01, 3.01, 3.04], "C2–Mo(s)": [2.16, 2.22], "C3–Mo(s)": [2.44, 2.58], "C5–Mo(s)": [2.49], "C9–Mo(s)": [2.48], "C11–Mo(s)": [2.42, 2.58]}, "own_bonds_Å": {"C2–C3": 1.45, "Mo1–C5": 2.49, "C3–C5": 1.46, "Mo1–C7": 2.2, "C5–C7": 1.44, "Mo1–C9": 2.5, "C7–C9": 1.44, "C2–C11": 1.45, "C9–C11": 1.46}, "bader_charge_e": -1.03, "bader_charges_e": {"Mo1": 0.25, "C2": -0.44, "C3": -0.21, "C5": -0.22, "C7": -0.19, "C9": -0.22, "C11": -0.21}, "work_function_eV": {"clean": 4.27, "with_it": 3.97}, "d_band_centre_of_the_bonded_atoms_when_clean_eV": -0.16, "largest_move_of_a_slab_atom_Å": 0.18, "wavenumbers_cm-1": "119 146 165 185 186 211 234 262 342 356 514 552 578 638 697 734 760 791 829 872 917 947 967 1079 1092 1215 1258 1304 1330 1365 1369 2991 2991 3024 3029 3067", "poses_and_their_eV_above_it_on_the_structures_mesh": [["Mo to 7 Mo; C to 2 Mo (×3); C to 1 Mo (×2)", 0.0], ["Mo to 7 Mo; C to 1 Mo", 0.53]], "structure_Å": "Mo1 0.00 0.00 0.90; C2 1.17 -3.40 1.43; C3 2.08 -2.31 1.69; H4 3.15 -2.55 1.67; C5 1.68 -1.09 2.39; H6 2.45 -0.51 2.91; C7 0.33 -0.96 2.86; H8 0.09 -0.27 3.68; C9 -0.66 -1.90 2.39; H10 -1.62 -1.91 2.91; C11 -0.22 -3.10 1.69; H12 -0.91 -3.96 1.68; Mo(s) 0.03 -0.06 -1.61; Mo(s) -2.52 0.40 -0.70; Mo(s) 0.87 -2.51 -0.58; Mo(s) 1.73 1.88 -0.69; Mo(s) -0.80 2.31 0.10; Mo(s) 2.58 -0.50 0.14; Mo(s) -1.71 -1.98 0.14; Mo(s) 1.73 -5.02 0.11"}, "run_times": ["a search for a fragment's poses with the learned potential PET-MAD (96 atoms): 916 s on 16 vCPUs (AMD EPYC).", "relaxations with a learned potential, and not DFT (96 atoms): 25 s on one shared H100.", "rev-vdW-DF2 relaxation of a slab, 3 runs (84 to 96 atoms): 71 to 449 s each on 16 vCPUs (Intel Xeon).", "rev-vdW-DF2 single point on a slab, with a search for lower electronic states, 3 runs (84 to 96 atoms): 73 to 595 s each on 16 vCPUs (AMD EPYC, Intel Xeon).", "r²SCAN+rVV10 single point on a slab, with a search for lower electronic states, 2 runs (84 to 96 atoms): 220 to 252 s each on 16 vCPUs (AMD EPYC).", "optB88-vdW single point on a slab, with a search for lower electronic states, 2 runs (84 to 96 atoms): 70 to 116 s each on 16 vCPUs (AMD EPYC).", "RPBE single point on a slab, with a search for lower electronic states, 2 runs (84 to 96 atoms): 80 to 149 s each on 16 vCPUs (AMD EPYC, Intel Xeon).", "rev-vdW-DF2 force constants of an adsorbate by finite differences in the DFT code, 2 runs (96 atoms): 2,825 to 3,084 s each on 16 vCPUs (Intel Xeon)."]}